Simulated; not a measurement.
{"formula": "Fe4O5", "space_group": "Cmcm", "property": "dielectric response", "method": {"name": "r²SCAN+U (U = 2.5 eV on Fe) finite displacements for the vibrations and the Born charges, by forces and Berry phases, and HSE06 perturbation theory for the electronic permittivity, at 0 K, in its magnetic order and averaged over that order's domains", "program": "dft", "known_error": "In our tests of this method on magnetic insulators in which HSE06 gave a value, most of them with a U, the electronic permittivity was typically 5% from the measured one (12 crystals, whose mean errors reached 10%), and the static one typically 7% (15, many measured at room temperature, whose mean errors reached 21%)."}, "notes": ["Perturbation theory here doesn't take r²SCAN with spin, so the electronic permittivity is HSE06's, on the same structure.", "The indices and the reflectance, at normal incidence, hold well below the gap and above the vibrations, and the polarisability is by Clausius and Mossotti's relation. A single permittivity is a mean over directions, and the single index and the reflectance follow from the mean electronic permittivity. The principal indices are listed lowest first, and the birefringence is their spread.", "Tensors have x along a and y in the plane of a and b, and a Born tensor is that of the atom at its site's listed position, with a row for each direction of the field. An element's sites are numbered in the structure's order.", "The listed frequencies are harmonic, at Γ and transverse, with each degenerate set given once. Stability away from Γ wasn't calculated.", "The remaining notes are on the crystal's structure and ground state.", "In our tests on oxides, the gap in r²SCAN with a U missed measured ones by 0.5 eV on average, and was about as often too wide as too narrow.", "r²SCAN+U can choose the wrong magnetic order, or give one to a crystal that really has none."], "caution": "Some of these results are doubtful; see the notes after them.", "structure": {"cell": {"a": 2.885, "b": 9.946, "c": 12.592}, "sites": [["Fe", "4a", 0, 0, 0], ["Fe", "4c", 0, 0.4944, 0.25], ["Fe", "8f", 0, 0.2625, 0.6156], ["O", "4c", 0, 0.8458, 0.25], ["O", "8f", 0, 0.0794, 0.1484], ["O", "8f", 0, 0.3654, 0.0358]], "relaxed_in": "r²SCAN+U (U = 2.5 eV on Fe)", "starting_structure": "a measured one from the Crystallography Open Database"}, "values": {"static_permittivity": 23.2, "electronic_permittivity": 7.03, "ionic_permittivity": 16.1, "refractive_index": 2.65, "principal_refractive_indices": [2.525, 2.664, 2.757], "birefringence": 0.232, "reflectance_below_the_gap": 0.204, "electronic_polarisability_Å3_per_formula_unit": 14.4, "static_permittivity_tensor": [[26.1, 0, 0], [0, 19.9, 0], [0, 0, 23.4]], "electronic_permittivity_tensor": [[6.38, 0, 0], [0, 7.6, 0], [0, 0, 7.1]], "born_charges_e": [{"site": "Fe1", "mean": 4.18, "tensor": [[4.03, 0, 0], [0, 4.16, 0.62], [0, -0.04, 4.33]]}, {"site": "Fe2", "mean": 3.9, "tensor": [[4.95, 0, 0], [0, 3.49, 0], [0, 0, 3.25]]}, {"site": "Fe3", "mean": 2.11, "tensor": [[2.1, 0, 0], [0, 2.01, -1.28], [0, -0.73, 2.23]]}, {"site": "O1", "mean": -2.35, "tensor": [[-2.26, 0, 0], [0, -2.92, 0], [0, 0, -1.88]]}, {"site": "O2", "mean": -2.26, "tensor": [[-2.67, 0, 0], [0, -1.55, -0.76], [0, -0.09, -2.54]]}, {"site": "O3", "mean": -2.72, "tensor": [[-2.79, 0, 0], [0, -2.82, -0.05], [0, 0.42, -2.55]]}], "infrared_active_frequencies_cm-1": [84, 120, 148, 158, 170, 183, 229, 237, 254, 289, 293, 316, 322, 340, 373, 382, 402, 403, 462, 491, 532, 534, 596], "permittivity_that_each_adds": [0.0, 0.76, 0.33, 0.44, 0.07, 0.35, 2.38, 0.0, 0.32, 0.09, 4.61, 1.25, 1.18, 0.53, 0.84, 1.44, 0.8, 0.51, 0.0, 0.01, 0.13, 0.02, 0.07], "other_optical_frequencies_cm-1": [47, 92, 101, 138, 151, 169, 176, 197, 215, 226, 251, 275, 275, 286, 288, 292, 297, 378, 401, 409, 430, 431, 479, 480, 546, 546, 579, 605], "highest_polar_longitudinal_frequency_cm-1": 627}, "ground_state": {"method": "r²SCAN+U", "program": "dft", "energy_above_hull_meV_per_atom": 68, "magnetic_order": "antiferromagnetic", "kind_of_order_is_decided_in_this_method": false}, "notes_on_the_results": {"notes": ["Of the 16.1 that the ions add to the mean permittivity, 4.61 comes from the vibration at 293 cm⁻¹ (kinetic energy 80% O and 20% Fe), 2.38 from that at 229 cm⁻¹ (56% Fe and 44% O) and 1.44 from that at 382 cm⁻¹ (66% O and 34% Fe). The lowest vibration that adds 0.1 or more is at 120 cm⁻¹ (86% Fe and 14% O), and adds 0.76. The polar vibrations' mean frequency, weighted by what each adds and taken over inverse squares, is 250 cm⁻¹.", "The lowest optical vibration's kinetic energy is 74% Fe and 26% O, and the highest one's 99% O.", "Where the gap without exact exchange is narrow or closed, as it is here, HSE06's electronic permittivity can be far off.", "The structure's symmetry forbids piezoelectricity.", "A comparison in PBEsol, with a U of 3.5 eV on Fe, on the crystal relaxed again, gave no result. One of its runs stopped before its end. That relaxation, and any run in PBEsol with phonons or Berry phases, count in this record's times, but not in its values.", "The remaining notes are on the crystal's structure and ground state.", "An atom of Fe has a shortest bond of 2.03 Å, against 2.20 in the starting structure.", "The lowest calculated mixture of competing phases rests on the fitted energy of Fe, with which that metal's compounds are usually off by 0.1 eV for each of its atoms, and seldom by over 0.3. Alloys and other metal-rich compounds of Fe are left out in r²SCAN+U, and one of them might lower the mixture.", "The magnetic order is undecided, since the lowest states are too close to rank with confidence.", "In its magnetic order, a distortion shifts atoms by up to 0.03 Å, which is averaged out in the structure that is given."]}, "run_times": {"this_property": ["r²SCAN+U finite-difference Γ-point phonons with their ground state (36 atoms, 72 k-points, spin-polarised): 2.5 h on 16 vCPUs (AMD EPYC).", "r²SCAN+U single point with Berry-phase polarisation, 30 runs (36 atoms, 147 k-points, spin-polarised): 7.1 to 18 min each on 16 vCPUs (AMD EPYC), summing to 7.0 h.", "HSE06 single point (36 atoms, 24 k-points, spin-polarised): 21 min on 16 vCPUs (AMD EPYC).", "HSE06 DFPT permittivity and Born charges with their ground state (36 atoms, 24 k-points, spin-polarised): 2.1 h on 32 vCPUs (AMD EPYC).", "PBEsol+U single point, 2 runs (36 atoms, 30 k-points, spin-polarised): 2.3 to 3.9 min each on 4 vCPUs (Intel Xeon).", "PBEsol+U single point, 2 runs (36 atoms, spin-polarised): 79 s (128 k-points) and 93 s (126 k-points) on 16 vCPUs (AMD EPYC).", "PBEsol+U search for the lowest filling of the orbitals (36 atoms, 10 k-points, spin-polarised, light settings): 58 s on 16 vCPUs (AMD EPYC).", "PBEsol+U relaxation (36 atoms, 60 k-points, spin-polarised, 8 steps): 3.7 min on 16 vCPUs (AMD EPYC).", "PBEsol+U single point with band energies, 2 runs (36 atoms, 126 k-points, spin-polarised): 53 s (bands at 27 k-points) and 3.7 min (bands at 135 k-points) on 16 vCPUs (AMD EPYC).", "PBEsol+U DFPT Γ-point phonons, permittivity and Born charges with their ground state, unfinished (36 atoms, 72 k-points, spin-polarised): 2.3 h on 16 vCPUs (AMD EPYC).", "Together these used 265 vCPU-hours."]}}